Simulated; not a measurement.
{"formula": "VSbS4", "space_group": "C2/m", "property": "relaxed structure and formation energy", "method": {"name": "r²SCAN+rVV10", "program": "dft", "known_error": "On layered crystals in our tests, it missed measured formation enthalpies by 0.08 eV per atom and volumes by 1.9% on average. Its competing phases and elements may have used any of our builds. Put on one zero, their energies agreed within 0.13 meV per atom in nine of ten, but about one magnetic run in fifty ended in another state."}, "notes": ["The values with spin–orbit coupling rest on a further run, with no atom moved and the spins started along c. All the others leave it out.", "The hull is built from a list of measured and predicted phases of these elements, in the same method. Most of those were relaxed by a learned potential and then loosely by DFT, which in a few left the potential's cell as it was.", "In our tests the cohesive energies of 22 transition metals missed by 0.4 eV per atom on average, and a compound carries its elements' errors in proportion.", "A label such as S1 counts that element's sites, in the structure's order.", "The formation energy is relative to bcc V, rhombohedral Sb and orthorhombic S₈.", "Our list of phases has no other structure of this formula, so none was compared.", "Its gap is called direct or indirect in the zone of the magnetic cell, which is twice as large as the crystal's primitive cell and folds its bands.", "Without a U, the gap in r²SCAN+rVV10 of a compound with moments on an open d shell can be several times too narrow.", "r²SCAN+rVV10 can choose the wrong magnetic order, or give one to a crystal that really has none."], "values": {"formation_energy_eV_per_atom": -0.649, "energy_above_hull_meV_per_atom": 23, "cohesive_energy_eV_per_atom": 3.99, "band_gap_eV": 0.6, "gap_is_direct": false, "least_direct_gap_eV": 0.61, "density_g_per_cm3": 3.94, "volume_Å3_per_atom": 21.12, "magnetic_order": "antiferromagnetic", "kind_of_order_is_decided_in_this_method": true, "net_moment_μB_per_formula_unit": 0.0, "formation_energy_with_spin_orbit_eV_per_atom": -0.644, "band_gap_with_spin_orbit_eV": 0.6, "dimensions_of_bonding": 2, "is_polar": false, "nearest_neighbours_Å": {"V–S": 2.43, "Sb–S": 2.52}, "neighbours": {"V": "6 S at 2.43 Å [VS₆ octahedron]", "Sb": "6 S (2 at 2.52 and 4 at 2.54 Å) [SbS₆ octahedron, angles 85 to 95°]", "S1": "1 V at 2.43 Å and 2 Sb at 2.54 Å", "S2": "2 V at 2.43 Å and 1 Sb at 2.52 Å"}, "shortest_distances_of_other_pairs_Å": {"V–V": 3.5, "Sb–Sb": 3.5, "V–Sb": 3.58}, "lowest_mixture_of_other_formulas": [{"formula": "VSbS3", "space_group": "Pnma", "share_of_atoms": 0.5, "formation_energy_eV_per_atom": -0.797, "structure_is_by_analogy": true}, {"formula": "VS4", "space_group": "C2/c", "share_of_atoms": 0.333, "formation_energy_eV_per_atom": -0.661, "structure_is_from": "the Materials Project"}, {"formula": "Sb2S3", "space_group": "Pnma", "share_of_atoms": 0.167, "formation_energy_eV_per_atom": -0.319, "structure_is_from": "the Materials Project"}], "energy_above_that_mixture_meV_per_atom": 23}, "structure": {"cell": {"a": 13.086, "b": 3.503, "c": 6.252, "beta": 117.8}, "sites": [["V", "2a", 0, 0, 0], ["Sb", "2d", 0, 0.5, 0.5], ["S", "4i", 0.1236, 0, 0.8055], ["S", "4i", 0.3832, 0, 0.7258]], "relaxed_in": "r²SCAN+rVV10", "before_relaxation": {"source": "a calculated one from the Alexandria database", "space_group": "C2/m", "cell": {"a": 14.066, "b": 3.502, "c": 6.343, "beta": 114.71}, "sites": [["V", "2a", 0, 0, 0], ["Sb", "2d", 0, 0.5, 0.5], ["S", "4i", 0.1116, 0, 0.8084], ["S", "4i", 0.3934, 0, 0.7487]]}}, "notes_on_the_results": {"notes": ["DFT reaches this structure both by itself and after a learned potential has taken the relaxation's first steps. No distortion of lower symmetry was looked for, except any that an order of spins or orbitals brings, so the crystal may be unstable against one.", "Through its 6 S, V shares edges with 2 V and 4 Sb. Through its 6 S, Sb shares edges with 4 V and 2 Sb.", "The strongest bonds, judged by their lengths, form layers, and the shortest contact between those is S–S at 3.52 Å."]}, "run_times": {"relaxation_and_ground_state": ["The learned potential PET-OMat, first guess at the structure, which DFT may not use (6 atoms): 14 s on 4 vCPUs (AMD EPYC).", "r²SCAN+rVV10 single point, 4 runs (6 atoms): from 11 s (60 k-points, spin-polarised) to 11 s (240 k-points, spin-polarised, light settings) on 4 vCPUs (AMD EPYC), summing to 44 s.", "r²SCAN+rVV10 single point, 14 runs (spin-polarised, light settings): from 6 s (6 atoms, 288 k-points) to 16 s (24 atoms, 72 k-points) on 16 vCPUs, summing to 2.1 min.", "r²SCAN+rVV10 relaxation, 7 runs (spin-polarised): from 6 s (6 atoms, 135 k-points, 2 steps) to 25 s (6 atoms, 768 k-points, 6 steps) on 16 vCPUs, summing to 1.8 min.", "r²SCAN+rVV10 single point with band energies, 3 runs (12 atoms, spin-polarised): from 10 s (4×4×4 k-mesh, bands at 13 k-points) to 26 s (180 k-points, bands at 260 k-points) on 16 vCPUs (AMD EPYC), summing to 51 s.", "r²SCAN+rVV10+SOC single point with band energies (12 atoms, 4×4×4 k-mesh, bands at 13 k-points): 27 s on 16 vCPUs (AMD EPYC).", "Together these used 86 vCPU-minutes."]}}